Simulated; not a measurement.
{"formula": "ZnTi2Se4", "space_group": "Fd-3m", "property": "optical response and colour of a metal", "method": {"name": "r²SCAN", "program": "dft", "known_error": "In our tests on 21 metals, its reflectance near 633 nm missed the measured one by 4 percentage points in the median, but by 19 to 28 in copper, TiN and AuAl₂, and in an earlier test by 38 in VN."}, "notes": ["The spectrum is that of independent particles, without local fields or spin–orbit coupling. The free electrons' damping isn't calculated, but taken as 0.1 eV. The transitions between bands are smeared by 0.1 eV, and their lifetimes, which would smooth peaks and dips, are left out.", "A reflectance is a flat surface's at normal incidence, and the colour is that of its mirror reflection in daylight. They and ε are means over polarisations. The film is free-standing and has that mean ε, and the sunlight is AM1.5G. The sphere is far smaller than the wavelength, and a value for a range is a mean over photon energy.", "These are the figures of the magnetic order that is given, and can change much with that order. The plasma energy and colour can be far off if the moments are false.", "The lowest plasmon is taken as the first energy at which ε₁ rises through zero with an ε₂ under 2, or under 5 if that zero is sharp. The strongest peak of energy loss can lie far higher. Over 8 eV ε₁ often grazes zero, so the plasmon can be many eV wide, and another zero could have counted. Its energy hasn't been tested against measurement.", "The remaining notes are on the crystal's structure and ground state.", "Without a U, r²SCAN can turn an insulating sulfide or selenide with moments into a metal, as r²SCAN did GaV₄S₈ in our tests, though most such metals had no gap in HSE06 either.", "r²SCAN can give a metal moments that are too large, or that the real one lacks, and can choose the wrong order."], "caution": "The crystal's structure or ground state is in some doubt; see the notes after the results.", "values": {"unscreened_plasma_energy_of_free_electrons_eV": 1.26, "lowest_plasmon_eV": 18.75, "interband_onset_eV": null, "reflectance_percent": {"450 nm": 33, "550 nm": 32, "633 nm": 29, "650 nm": 28}, "permittivity_at_633_nm": {"ε1": 10, "ε2": 2.7}, "interband_ε2": {"0.5 eV": 14, "0.75 eV": 9.4, "1 eV": 6.8, "1.25 eV": 2.8, "1.5 eV": 1.1, "2 eV": 3.1, "3 eV": 6.4, "5 eV": 11}, "colour_CIELAB": {"L*": 63, "a*": -1, "b*": -1, "C*": 2}, "sunlight_absorbed_by_an_opaque_piece_percent": 72, "daylight_through_a_10_nm_film_percent": 52, "absorption_of_a_small_sphere_in_water_um2_per_um3": {"400 to 700 nm": 8.8, "700 to 1350 nm": 4.9}, "mean_interband_ε2_from_800_to_2500_nm": 6.0}, "structure": {"origin_choice": 2, "cell": {"a": 10.707}, "sites": [["Zn", "8a", 0.125, 0.125, 0.125], ["Ti", "16d", 0.5, 0.5, 0.5], ["Se", "32e", 0.256, 0.256, 0.256]], "relaxed_in": "r²SCAN", "starting_structure": "a calculated one from the Alexandria database"}, "ground_state": {"method": "r²SCAN", "program": "dft", "energy_above_hull_meV_per_atom": 31, "magnetic_order": "ferromagnetic"}, "notes_on_the_results": {"notes": ["The mean ε₁ first rises through zero at 0.57 eV, but with an ε₂ of 12 that is too damped to count as a plasmon. The lowest zero that is sharp, or has little loss, is the plasmon at 18.75 eV.", "Up to 8 eV, the mean ε₂ of the transitions between bands has local peaks of 8.1 at 2.8 eV and 12 at 4.7 eV. It is already over 1 at 0.3 eV, the lowest energy that is looked at, so no onset is given. A clear window, in which it stays under 1 just above the plasmon, is looked for only where the plasmon lies under 5 eV.", "Between 0.5 and 5 eV, a small sphere of it in water absorbs with its most prominent peak at 1.07 eV, where its cross-section for each volume is 9.9 μm² per μm³ and ε is 2.2 + 5.4i. By 5 eV that cross-section has risen further, to 41. The sphere's plasmon needs ε₁ near −3.5 and a small ε₂.", "The remaining notes are on the crystal's structure and ground state.", "The Ti ions lie on a symmetry axis and, by a rough count from the net moment, may have their d level partly filled, and no run started from a Jahn–Teller distortion that alternates from ion to ion. So r²SCAN could have missed a gap that needs such a distortion, or an order of the orbitals or charges."]}, "run_times": {"this_property": ["r²SCAN single point with independent-particle optics (14 atoms, 8×8×8 k-mesh, 211 bands, k·p interpolation between the k-points, spin-polarised): 63 s on 16 vCPUs (AMD EPYC)."]}}